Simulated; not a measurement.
{"formula": "La3O3(AsO4)", "space_group": "C2/m", "property": "refractive index and optical absorption", "method": {"name": "r²SCAN by independent particles, moved to HSE06's gap, without excitons, local fields, phonons or spin–orbit coupling", "program": "dft", "known_error": "In our tests on 54 crystals with direct gaps over 1.2 eV, it missed the refractive index measured below the gap by 3% on average, while Abbe numbers were about a quarter too high, and absorption near the edge was often only half the measured."}, "notes": ["r²SCAN misplaces the f levels of La, so the transitions from or to them are unreliable.", "The remaining notes are on the crystal's structure and ground state.", "The gap in r²SCAN is typically 20 to 30% too narrow, by our tests."], "values": {"refractive_index_at_long_wavelengths": 1.86, "electronic_permittivity": 3.46, "refractive_index_at_589_nm": 1.89, "refractive_index_at_589_nm_by_polarisation": {"along b": 1.87, "at 53° from c": 1.9, "at 34° from a": 1.9}, "birefringence_at_long_wavelengths": 0.032, "birefringence_at_589_nm": 0.034, "abbe_number": 44, "onset_of_direct_absorption_at_1_per_μm_eV": 5.57, "onset_above_band_gap_eV": 0.23, "onset_of_direct_absorption_at_10_per_μm_eV": 6.61, "direct_absorption_at_589_nm_per_μm": 0, "efficiency_of_an_ideal_solar_cell_0.5_μm_thick_by_direct_absorption_percent": 0.0}, "structure": {"cell": {"a": 13.391, "b": 13.754, "c": 12.674, "beta": 108.67}, "sites": [["La", "4g", 0, 0.1915, 0], ["La", "8j", 0.0039, 0.1747, 0.3132], ["La", "8j", 0.1525, 0.326, 0.5539], ["La", "8j", 0.1775, 0.3439, 0.2278], ["La", "8j", 0.1816, 0.3422, 0.8904], ["As", "4i", 0.1631, 0, 0.8823], ["As", "4i", 0.1671, 0, 0.2606], ["As", "4i", 0.4985, 0, 0.682], ["O", "4h", 0, 0.2163, 0.5], ["O", "4i", 0.0662, 0, 0.3161], ["O", "4i", 0.1928, 0, 0.7617], ["O", "4i", 0.2777, 0, 0.9893], ["O", "4i", 0.279, 0, 0.3737], ["O", "4i", 0.385, 0, 0.7149], ["O", "4i", 0.3968, 0, 0.201], ["O", "8j", 0.002, 0.3975, 0.3901], ["O", "8j", 0.0016, 0.2855, 0.1645], ["O", "8j", 0.0958, 0.1018, 0.8891], ["O", "8j", 0.1587, 0.1022, 0.1842], ["O", "8j", 0.1626, 0.2446, 0.7222], ["O", "8j", 0.1694, 0.274, 0.056], ["O", "8j", 0.173, 0.2514, 0.3877]], "relaxed_in": "r²SCAN", "starting_structure": "a guess, made by putting other elements into another crystal's structure, and relaxing or resizing it with learned potentials"}, "ground_state": {"method": "r²SCAN", "program": "dft", "energy_above_hull_meV_per_atom": 0, "magnetic_order": "none"}, "notes_on_the_results": {"notes": ["Every transition is moved up by 1.02 eV, which makes the least direct gap 5.34 eV, as in HSE06. That is also its band gap.", "The transition across r²SCAN's least direct gap, at Γ, is weak: its Kane energy 2|p|²/m is 0.02 eV, as a mean over polarisations. The first transition at that point whose mean Kane energy is 1 eV or more lies 0.18 eV higher.", "Some polarisation reaches 1 per μm at 5.52 eV, and at 5.93 eV all of them do, a spread of 0.40 eV. The first polarisation lies perpendicular to the bc plane and the last along b, 90° apart.", "Up to 12 eV, the mean ε₂, smoothed by 0.1 eV, has peaks of 4.2 at 7.9 eV and 5.3 at 10.6 eV.", "The onsets share the error of HSE06's gap. In our tests on crystals other than halides to which it gave 4 to 6 eV, HSE06 missed 14 measured band gaps by 0.4 eV on average, nearly always too narrow, and 28 edges of absorption by as much, either way."]}, "run_times": {"this_property": ["HSE06 single point with band energies (66 atoms, 9 k-points, bands at 5 k-points): 2.2 min on 32 vCPUs (Intel Xeon).", "r²SCAN single point with independent-particle optics (66 atoms, 18 k-points, 708 bands, k·p interpolation between the k-points): 2.5 min on 16 vCPUs (AMD EPYC).", "r²SCAN single point with independent-particle optics (66 atoms, 18 k-points, 1 k-point for the optics, 338 empty bands): 2.2 min on 16 vCPUs (Intel Xeon).", "Together these used 2.4 vCPU-hours."]}}